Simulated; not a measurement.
{"formula": "PdHg4", "space_group": "Im-3m", "property": "orbital make-up of the electronic states", "method": {"name": "r²SCAN, with Löwdin's projections of the states", "program": "our DFT code", "known_error": "In our tests on 61 crystals, our DFT code and VASP agreed within 0.05 eV on a centre and 1 point on a share nine times in ten, but another choice of orbitals often changes a share by 10 to 60% of itself, and typically moves a centre by 0.1 eV, or by 0.3 for an early metal's d and 0.7 for a metal's p."}, "notes": ["Our DFT code projects the states on free atoms' orbitals, made orthogonal by Löwdin's method, and our own script averages over energy, so counts and shares are approximate.", "A shell's centre is the mean energy of the middle 80% of its filled states, over all its element's atoms, and its marks are the means around their 10% and 90% points. Its count includes its share of the bonds, so a formally empty shell has one too.", "Energies are from the Fermi level, and states are counted down to −12 eV, or −17 for Hg 5d. A shell may have gaps between its marks, so its centre is a mean and needn't be a level. Weight in a distant band can pull a mark far out, and the centre too.", "Densities of states are of both spins, and are converged to about 5%, except beside narrow peaks and in dips. Those at the Fermi level are averaged over about 0.1 eV, so beside a steep edge they take in its tail.", "These states are calculated without spin–orbit coupling, which would split Hg 5d."], "caution": "Some of these results are doubtful; see the notes after them.", "values": {"filled_shells": {"Pd 4d": {"electrons_per_atom": 9.5, "centre_eV": -3.06, "lower_mark_eV": -5.5, "upper_mark_eV": -2.2}, "Hg 5d": {"electrons_per_atom": 10.0, "centre_eV": -7.36, "lower_mark_eV": -8.1, "upper_mark_eV": -6.4}}, "states_at_the_fermi_level_per_eV_per_atom": 0.23, "mean_states_per_eV_per_atom_in_ranges_from_the_fermi_level": {"−1.5 to 0 eV": 0.27, "−0.3 to 0 eV": 0.25, "0 to 0.3 eV": 0.18, "0 to 1.5 eV": 0.36}, "shares_at_the_fermi_level_percent": {"Pd 4d": 12, "Hg 5d": 2, "the rest": 87}, "states_at_the_fermi_level_per_eV_per_atom_of_its_element": {"Pd 4d": 0.14, "Hg 5d": 0.005}}, "structure": {"cell": {"a": 6.282}, "sites": [["Pd", "2a", 0, 0, 0], ["Hg", "8c", 0.25, 0.25, 0.25]], "relaxed_in": "r²SCAN", "starting_structure": "a calculated one, made by putting other elements into a structure from the Materials Project or the Crystallography Open Database and relaxing it with the learned potential PET-OMat"}, "ground_state": {"method": "r²SCAN", "program": "our DFT code", "energy_above_hull_meV_per_atom": 0, "magnetic_order": "none"}, "notes_on_the_results": {"notes": ["Within 1.5 eV of the Fermi level the density of states, per eV and atom and averaged over about 0.1 eV, is highest (0.50) at +0.65 eV. Within 1.5 eV of the Fermi level it is lowest (0.16) at +0.25 eV.", "The rest of the states lies in shells that aren't named, such as most elements' outer s, or in no orbital, as between the atoms. At the Fermi level it is so large that the named shells are a poor description. Most metals' empty p shells aren't projected on, so their neighbours' counts and shares take in part of that weight."]}, "run_times": {"this_property": ["Our DFT code, r²SCAN single point with density of states (5 atoms, 8×8×8 k-mesh, 15×15×15 k-mesh for the density of states): 30 s on 4 vCPUs (Intel Xeon)."]}}